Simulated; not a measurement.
{"formula": "CsGeTaS5", "space_group": "P-1", "property": "effective masses", "method": {"name": "r²SCAN+rVV10 without spin–orbit coupling or phonons, as the bare bands' conductivity masses, averaged over each edge's carriers at 300 K", "program": "The DFT code and BoltzTraP2 26.3.1", "known_error": "In our tests against HSE06 with spin–orbit coupling, r²SCAN's mean masses were 8% off for the electrons of 12 semiconductors and 13% off for the holes of nine, which were mostly too light."}, "notes": ["A carrier's mass is the harmonic mean over directions.", "The distance to the next band is the least at one k-point, among the states within 0.1 eV of the edge.", "Values are capped at 50 mₑ. A heavier mass is only rough, and the interpolation's noise can make it far too light.", "Coordinates of k are in the reciprocal axes of the conventional cell.", "The remaining notes are on the crystal's structure and ground state.", "The gap in r²SCAN+rVV10 is typically 20 to 30% too narrow, by our tests."], "caution": "Some of these results are doubtful; see the notes after them.", "values": {"electron_mass_mₑ": 0.57, "electron_masses_by_direction_mₑ": {"at 4° from a": 0.22, "at 18° from the normal to the ac plane": 1.3, "normal to the ab plane": "over 50"}, "electron_density_of_states_mass_mₑ": 1.7, "effective_density_of_conduction_states_at_300_K_per_cm3": 5.3e+19, "conduction_bottom_at": "Γ", "distance_to_the_next_conduction_band_eV": 0.83, "hole_mass_mₑ": 1.9, "hole_masses_by_direction_mₑ": {"at 18° from [01−1]": 0.97, "at 19° from a": 2.7, "at 18° from [011]": 5.0}, "hole_density_of_states_mass_mₑ": 3.6, "effective_density_of_valence_states_at_300_K_per_cm3": 1.7e+20, "valence_top_at": "near k = (0.17, 0, 0.04)", "distance_to_the_next_valence_band_eV": 0.03}, "structure": {"cell": {"a": 7.036, "b": 7.181, "c": 9.189, "alpha": 69.43, "beta": 77.63, "gamma": 74.09}, "sites": [["Cs", "2i", 0.0921, 0.3666, 0.3175], ["Ge", "2i", 0.4786, 0.7036, 0.3749], ["Ta", "2i", 0.2606, 0.9712, 0.9949], ["S", "2i", 0.0671, 0.7736, 0.9663], ["S", "2i", 0.1918, 0.8695, 0.2897], ["S", "2i", 0.2832, 0.1265, 0.7054], ["S", "2i", 0.4261, 0.6162, 0.6396], ["S", "2i", 0.4268, 0.2467, 0.9945]], "relaxed_in": "r²SCAN+rVV10", "starting_structure": "a calculated one from the Materials Project"}, "ground_state": {"method": "r²SCAN+rVV10", "program": "dft", "energy_above_hull_meV_per_atom": 0, "magnetic_order": "none"}, "notes_on_the_results": {"notes": ["Electrons, whose edge lies at Γ: 0.22 mₑ at 4° from a, 1.34 at 18° from the normal to the ac plane and 230 normal to the ab plane, with a harmonic mean of 0.57. Their density-of-states mass, with all bands and valleys, is 1.65 mₑ. At the edge's own wavevector, the next band lies 0.92 eV higher. Among the states within 0.1 eV of the edge, that vertical distance falls to about 0.83 eV.", "HSE06 puts the valence top at Γ, so the holes' masses may differ from these."]}, "run_times": {"this_property": ["r²SCAN+rVV10 single point with band energies, 5 runs (16 atoms, 24 k-points): from 12 s (bands at 74 k-points) to 22 s (bands at 320 k-points) on 16 vCPUs (AMD EPYC), summing to 93 s.", "r²SCAN+rVV10 single point with band energies (16 atoms, 24 k-points, bands at 1 k-point): 11 s on 4 vCPUs (AMD EPYC).", "BoltzTraP2, band interpolation and Boltzmann transport (16 atoms, 6 bands, 586 irreducible k-points): 10 s on 4 vCPUs (AMD EPYC).", "Together these used 26 vCPU-minutes."]}}